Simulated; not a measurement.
{"series": "Loss of X from HfX as a radical, in the gas", "what_changes": "the ligand X", "about": "These values are gathered from the members' own records, and the series may have further members that aren't given here. A pair of members is compared in the methods that have both. The methods disagree on it if two put it in opposite orders, each by more than any stated margin, and it's otherwise too close to tell if one is within that margin. Signs are counted likewise. A percentage is null where the mean size is within the margin. Agreement between methods doesn't show that they're right.", "quantities": [{"quantity": "the reaction's enthalpy at 298 K, in kJ/mol", "methods_and_checks": ["Single points, in Gaussian bases, on PBE0-D3(BJ) structures, with shared vibrational and spin–orbit terms. CCSD(T) is in a triple-zeta basis, with MP2's correction to quadruple zeta. A member may never have been made. The check that follows covers only the members that are marked as within it. On 30 measured transition metals' bond enthalpies (nearly all to F, Cl or methyl, and none of them to Zr or Hf), ωB97M-V is off by a mean of 18 kJ/mol (4.8%), and passes the marks that were set beforehand."], "members": [{"member": "HfH (X = H)", "note": "HfH has a degenerate ground state, whose spin–orbit lowering (about 17 kJ/mol to first order) is treated only roughly, and may be missed in part or wholly. Every method shares that error. Hf has a degenerate ground state, whose spin–orbit lowering (about 37 kJ/mol to first order) is treated only roughly, and may be missed in part or wholly. Every method shares that error.", "ωB97M-V": 243.5, "PBE0-D3(BJ)": 237.2, "r²SCAN-D4": 250.5, "ωB97M(2)": 242.1, "CCSD(T)": 246.9}, {"member": "HfMe (X = Me)", "note": "HfMe has a degenerate ground state, whose spin–orbit lowering (about 16 kJ/mol to first order) is treated only roughly, and may be missed in part or wholly. Every method shares that error. Hf has a degenerate ground state, whose spin–orbit lowering (about 37 kJ/mol to first order) is treated only roughly, and may be missed in part or wholly. Every method shares that error.", "ωB97M-V": 264.5, "PBE0-D3(BJ)": 264.3, "r²SCAN-D4": 259.1, "ωB97M(2)": 269.5, "CCSD(T)": 263.7}, {"member": "HfEt (X = Et)", "note": "Hf has a degenerate ground state, whose spin–orbit lowering (about 37 kJ/mol to first order) is treated only roughly, and may be missed in part or wholly. Every method shares that error.", "ωB97M-V": 223.1, "PBE0-D3(BJ)": 223.7, "r²SCAN-D4": 217.9, "ωB97M(2)": 232.1, "CCSD(T)": 227.7}, {"member": "HfF (X = F)", "note": "HfF has a degenerate ground state, whose spin–orbit lowering (about 17 kJ/mol to first order) is treated only roughly, and may be missed in part or wholly. Every method shares that error. Hf has a degenerate ground state, whose spin–orbit lowering (about 37 kJ/mol to first order) is treated only roughly, and may be missed in part or wholly. Every method shares that error. Its own record has more doubts.", "ωB97M-V": 646.2, "PBE0-D3(BJ)": 636.1, "r²SCAN-D4": 650.3, "ωB97M(2)": 650.8, "CCSD(T)": 658.3}, {"member": "HfCl (X = Cl)", "note": "HfCl has a degenerate ground state, whose spin–orbit lowering (about 17 kJ/mol to first order) is treated only roughly, and may be missed in part or wholly. Every method shares that error. Hf has a degenerate ground state, whose spin–orbit lowering (about 37 kJ/mol to first order) is treated only roughly, and may be missed in part or wholly. Every method shares that error. Its own record has more doubts.", "ωB97M-V": 470.3, "PBE0-D3(BJ)": 468.2, "r²SCAN-D4": 475.3, "ωB97M(2)": 472.8, "CCSD(T)": 472.5}, {"member": "HfBr (X = Br)", "note": "HfBr has a degenerate ground state, whose spin–orbit lowering (about 18 kJ/mol to first order) is treated only roughly, and may be missed in part or wholly. Every method shares that error. Hf has a degenerate ground state, whose spin–orbit lowering (about 37 kJ/mol to first order) is treated only roughly, and may be missed in part or wholly. Every method shares that error. Its own record has more doubts.", "ωB97M-V": 386.8, "PBE0-D3(BJ)": 395.1, "r²SCAN-D4": 403.5, "ωB97M(2)": 401.4, "CCSD(T)": 403.1}, {"member": "HfI (X = I)", "note": "HfI has a degenerate ground state, whose spin–orbit lowering (about 18 kJ/mol to first order) is treated only roughly, and may be missed in part or wholly. Every method shares that error. Hf has a degenerate ground state, whose spin–orbit lowering (about 37 kJ/mol to first order) is treated only roughly, and may be missed in part or wholly. Every method shares that error. Its own record has more doubts.", "ωB97M-V": 292.2, "PBE0-D3(BJ)": 305.2, "r²SCAN-D4": 311.7, "ωB97M(2)": 309.6, "CCSD(T)": 313.0}, {"member": "Hf(NMe2) (X = NMe2, dimethylamido)", "note": "Hf has a degenerate ground state, whose spin–orbit lowering (about 37 kJ/mol to first order) is treated only roughly, and may be missed in part or wholly. Every method shares that error.", "ωB97M-V": 335.8, "PBE0-D3(BJ)": 337.4, "r²SCAN-D4": 334.0, "ωB97M(2)": 353.1, "CCSD(T)": 353.9}, {"member": "Hf(OH) (X = OH, hydroxo)", "note": "Hf(OH) has a degenerate ground state, whose spin–orbit lowering (about 17 kJ/mol to first order) is treated only roughly, and may be missed in part or wholly. Every method shares that error. Hf has a degenerate ground state, whose spin–orbit lowering (about 37 kJ/mol to first order) is treated only roughly, and may be missed in part or wholly. Every method shares that error.", "ωB97M-V": 527.2, "PBE0-D3(BJ)": 520.7, "r²SCAN-D4": 526.7, "ωB97M(2)": 536.6, "CCSD(T)": 541.2}], "agreement": {"margin": 4.0, "all methods": {"on_each_member's_sign": {"agree": 9, "disagree": 0}, "on_each_pair's_order": {"agree": 36, "disagree": 0}}, "PBE0-D3(BJ) against ωB97M-V": {"on_each_member's_sign": {"agree": 9, "disagree": 0}, "on_each_pair's_order": {"agree": 36, "disagree": 0}, "mean_difference": -0.189, "mean_absolute_difference_as_percent_of_the_mean_size": 1.4, "mean_absolute_difference_in_changes_between_members_as_percent_of_their_mean_size": 5.1}, "r²SCAN-D4 against ωB97M-V": {"on_each_member's_sign": {"agree": 9, "disagree": 0}, "on_each_pair's_order": {"agree": 36, "disagree": 0}, "mean_difference": 4.38, "mean_absolute_difference_as_percent_of_the_mean_size": 1.9, "mean_absolute_difference_in_changes_between_members_as_percent_of_their_mean_size": 6.2}, "ωB97M(2) against ωB97M-V": {"on_each_member's_sign": {"agree": 9, "disagree": 0}, "on_each_pair's_order": {"agree": 36, "disagree": 0}, "mean_difference": 8.71, "mean_absolute_difference_as_percent_of_the_mean_size": 2.4, "mean_absolute_difference_in_changes_between_members_as_percent_of_their_mean_size": 4.7}, "CCSD(T) against ωB97M-V": {"on_each_member's_sign": {"agree": 9, "disagree": 0}, "on_each_pair's_order": {"agree": 36, "disagree": 0}, "mean_difference": 10.1, "mean_absolute_difference_as_percent_of_the_mean_size": 2.7, "mean_absolute_difference_in_changes_between_members_as_percent_of_their_mean_size": 5.6}}}, {"quantity": "the length of the bond that breaks, in Å", "methods_and_checks": ["Relaxed in PBE0-D3(BJ), in the DFT code. On 33 measured gas-phase bond lengths, PBE0-D3(BJ) is off by a mean of 0.009 Å (0.5%), and passes the marks that were set beforehand."], "members": [{"member": "HfH (X = H)", "PBE0-D3(BJ)": 1.816}, {"member": "HfMe (X = Me)", "PBE0-D3(BJ)": 2.134}, {"member": "HfEt (X = Et)", "PBE0-D3(BJ)": 2.129}, {"member": "HfF (X = F)", "PBE0-D3(BJ)": 1.85}, {"member": "HfCl (X = Cl)", "PBE0-D3(BJ)": 2.286}, {"member": "HfBr (X = Br)", "PBE0-D3(BJ)": 2.442}, {"member": "HfI (X = I)", "PBE0-D3(BJ)": 2.677}, {"member": "Hf(NMe2) (X = NMe2, dimethylamido)", "PBE0-D3(BJ)": 1.968}, {"member": "Hf(OH) (X = OH, hydroxo)", "PBE0-D3(BJ)": 1.857}]}]}